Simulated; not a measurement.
{"formula": "GdUH2I4", "space_group": "P-6m2", "property": "band gap", "method": {"name": "HSE06, without phonons or spin–orbit coupling", "program": "dft", "known_error": "We have no test on such magnets, and in our tests on four magnetic dioxides of actinides HSE06 missed the measured gap by 0.3 eV on average."}, "notes": ["The least direct gap is taken within one spin.", "Whether the gap is direct is judged in the zone of the magnetic cell, which is twice as large as the crystal's primitive cell and folds its bands.", "Spin–orbit coupling, which is left out, splits the 5f bands of uranium, and may change this gap markedly.", "HSE06 with spin–orbit coupling isn't set up here for magnets.", "The remaining notes are on the crystal's structure and ground state.", "A partly filled 5f shell has several states in r²SCAN, and a calculation can end in one that is up to 0.1 eV per atom above the lowest, with another gap and another ranking of the magnetic orders.", "The ground state's moments on uranium are the spins alone, without the orbital moments that spin–orbit coupling brings. The real moments on uranium, and their order, may be quite different, or they may vanish.", "r²SCAN puts the filled 5f levels of uranium too high and the empty ones too low, so the real gap may be much wider than r²SCAN's, as it was by 1.5 to 2 eV in our tests of three dioxides.", "The ground state's two gaps alone don't show whether spin–orbit coupling has inverted the bands.", "r²SCAN+rVV10 can choose the wrong magnetic order, or give one to a crystal that really has none."], "caution": "Some of these results are doubtful; see the notes after them.", "values": {"band_gap_eV": 1.57, "gap_type": "indirect", "least_direct_gap_eV": 1.66, "band_gap_with_spin_orbit_eV": null}, "structure": {"cell": {"a": 4.056, "c": 15.498}, "sites": [["Gd", "1a", 0, 0, 0], ["U", "1b", 0, 0, 0.5], ["H", "1c", "1/3", "2/3", 0], ["H", "1f", "2/3", "1/3", 0.5], ["I", "2h", "1/3", "2/3", 0.3585], ["I", "2i", "2/3", "1/3", 0.1363]], "relaxed_in": "r²SCAN+rVV10", "starting_structure": "a calculated one from the Open Quantum Materials Database"}, "ground_state": {"method": "r²SCAN+rVV10", "program": "dft", "energy_above_hull_meV_per_atom": 1, "band_gap_eV": 0.48, "band_gap_with_spin_orbit_eV": 0.33, "magnetic_order": "ferrimagnetic", "kind_of_order_is_decided_in_this_method": false}, "notes_on_the_results": {"notes": ["Both edges belong to the majority spin.", "HSE06's state is the lower of two that were found with the d or f orbitals filled differently, by 4 meV per atom.", "The remaining notes are on the crystal's structure and ground state.", "The magnetic order is undecided, since the lowest states are too close to rank with confidence.", "In its magnetic order, a distortion shifts atoms by up to 0.02 Å, which is averaged out in the structure that is given."]}, "run_times": {"this_property": ["HSE06 single point with band energies, 2 runs (16 atoms, 15 k-points, bands at 7 k-points, spin-polarised): 5.0 to 23 min each on 16 vCPUs.", "PBEsol+U single point, with its SCF unconverged (16 atoms, 15 k-points, spin-polarised): 5.0 min on 4 vCPUs (Intel Xeon).", "PBEsol+U single point, 2 runs (16 atoms, 15 k-points, spin-polarised): 1.7 to 17 min each on 4 vCPUs (Intel Xeon).", "PBEsol+U single point (16 atoms, 15 k-points, spin-polarised): 4.2 min on 16 vCPUs (Intel Xeon).", "PBEsol+U search for the lowest filling of the orbitals (16 atoms, 15 k-points, spin-polarised, light settings): 5.9 min on 4 vCPUs (Intel Xeon).", "Together these used 10 vCPU-hours."]}}